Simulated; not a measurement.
{"formula": "CuAl2", "space_group": "I4/mcm", "property": "dilute substitutional solute", "of": {"solute": "Sn"}, "method": {"name": "r²SCAN supercell, relaxed in a fixed cell and corrected for its strain", "program": "dft", "known_error": "In pure non-magnetic metals, plain r²SCAN missed 22 measured heats of solution by 0.13 eV on average and up to 0.5, 32 changes of volume by 0.6 Å³ and up to 3.8, with transition metals' the worst, and 18 bindings with a vacancy by 0.07 eV and up to 0.2, and all three heats at saturation were 0.3 to 0.7 eV too high; no compound was checked."}, "notes": ["One atom of Sn took the place of one of Al or Cu in a supercell of 48 atoms that repeats every 9.6 Å, and the atoms were relaxed in the fixed cell. Each of two unlike sites was calculated.", "No site between the atoms was calculated. Each relaxation kept its starting symmetry, so a lower form with less would have been missed. Zero-point motion and the entropy of vibrations are left out.", "In a compound the vacancy that binds most strongly may be a rare one, and the commonest may bind much less, or be repelled.", "The remaining notes are on the crystal's structure and ground state.", "A real form can lie above another if it is made at high pressure or temperature. DFT can also misrank two forms, as r²SCAN puts rutile above anatase, and hcp Co above bcc."], "structure": {"cell": {"a": 5.997, "c": 4.805}, "sites": [["Cu", "4a", 0, 0, 0.25], ["Al", "8h", 0.1594, 0.6594, 0]], "relaxed_in": "r²SCAN", "starting_structure": "a measured one from the Crystallography Open Database"}, "values": {"replaces": "Al", "heat_of_solution_from_its_element_eV": 0.81, "chemical_potential_of_the_replaced_atom_for_that_heat_from_its_element_eV": 0.0, "heat_of_solution_at_saturation_eV": 0.81, "change_of_volume_Å3_per_solute_atom": 8.8, "strongest_binding_with_a_neighbouring_vacancy_eV": 0.22, "that_vacancy_is_of": "Cu"}, "ground_state": {"method": "r²SCAN", "program": "dft", "energy_above_hull_meV_per_atom": 52, "magnetic_order": "none"}, "notes_on_the_results": {"notes": ["Its heat of solution on Al is 0.81 eV, counted from grey Sn (space group Fd-3m). That is for the growth of the host that favours the solute most, with a chemical potential, counted from the element at 0 K, of 0.00 eV for Al, in equilibrium with solid Cu₂Al₃ from the Materials Project. It would be 1.85 eV on Cu, in the growth that favours each. None of the compounds of Sn that were calculated would form first in that growth, so the heat at saturation is the same. The higher that is, the less dissolves. r²SCAN puts grey tin about 0.1 eV too low beside the metal, which raises a heat that is counted from it.", "Relaxing moves the nearest atoms: 4 Cu by 0.05 Å outwards on average; 3 Al by 0.06 to 0.16 Å outwards. By the cell's stress and the host's bulk modulus, each atom of Sn would swell the crystal by 8.8 Å³, or 61% of a mean atom's volume. For the fixed cell's strain, 0.03 eV has been taken off its energy there. For so large a misfit, larger cells changed the heats by up to 0.2 eV in our tests. No moment was put on the solute.", "Its binding energy with a vacancy of Cu at 2.56 Å is 0.22 eV, so they attract. There the Sn moves 0.15 Å towards the empty site. With other neighbours it is 0.19 eV for Al at 2.85 Å, 0.19 eV for Al at 2.70 Å, 0.18 eV for Al at 3.07 Å and 0.10 eV for Al at 3.19 Å, and no more for the rest. Each is counted from the solute and the vacancy in cells of their own, with every cell corrected for its strain.", "The remaining notes are on the crystal's structure and ground state.", "The crystal lies 52 meV per atom above another structure of this formula, one from the Materials Project in space group Fm-3m."]}, "run_times": {"this_property": ["Choice of a supercell: 2 s on 16 vCPUs (Intel Xeon).", "r²SCAN single point, 3 runs (6 atoms, 12×12×12 k-mesh): 9 to 13 s each on 4 vCPUs, summing to 32 s.", "r²SCAN single point, 20 runs: from 19 s (48 atoms, 3×3×3 k-mesh, spin-polarised) to 3.2 min (47 atoms, 6×6×6 k-mesh) on 16 vCPUs (AMD EPYC), summing to 24 min.", "r²SCAN relaxation in a fixed cell, 20 runs (3×3×3 k-mesh): from 16 s (48 atoms, 4 steps) to 49 s (48 atoms, 5 steps) on 16 vCPUs, summing to 9.1 min.", "Together these used 9.0 vCPU-hours.", "Its runs, timed or not, include those on the perfect crystal, but not any shared ones behind its elements' energies and its competing phases."]}}